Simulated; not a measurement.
{"formula": "LiYF4", "space_group": "I4_1/a", "property": "sound speeds, the Debye temperature, and rough estimates of the thermal conductivity", "method": {"name": "Christoffel's equation for sound, starting from the crystal as relaxed in r²SCAN", "program": "VASP 6.6.1", "run_in": "r²SCAN", "by_quantity": ["Debye temperature, longitudinal speed of sound, transverse speed of sound: r²SCAN, from the elastic constants"], "in_general": "The elastic constants, from strained cells in the ground state's own method, give the speeds and the Debye temperature. Cahill's model gives the conductivity of a glass, and Slack's formula a rough one for the crystal, with no scattering calculated and the anharmonicity guessed from Poisson's ratio. In our test on 51 measured crystals, with r²SCAN's elastic constants, Slack's was typically off by a factor of 2.6, either way. The ground state's own program gives the stresses. Our own scripts fit the elastic constants to them, and apply the published formulas."}, "values": {"longitudinal_sound_speed_of_a_polycrystal_in_km/s": 5.84, "shear_sound_speed_of_a_polycrystal_in_km/s": 2.93, "Debye_mean_of_the_sound_speeds_in_km/s": 3.26, "highest_sound_speed_in_any_direction_in_km/s": 6.57, "lowest_sound_speed_in_any_direction_in_km/s": 1.93, "acoustic_impedance_of_a_polycrystal_in_MRayl": 23.3, "Debye_temperature_from_the_elastic_constants_in_K": 425, "least_lattice_thermal_conductivity_at_300_K_by_Cahill's_model_in_W/(m_K)": 1.07, "lattice_thermal_conductivity_at_300_K_by_Slack's_formula_in_W/(m_K)": 2.4}, "structure": {"origin_choice": 2, "cell": {"a": 5.158, "c": 10.735}, "sites": [["Li", "4a", 0, 0.25, 0.125], ["Y", "4b", 0, 0.25, 0.625], ["F", "16f", 0.1638, 0.0303, 0.794]], "relaxed_in": "r²SCAN", "starting_structure": "a measured one from the Crystallography Open Database"}, "notes_on_the_results": {"notes": ["Sound, from the elastic constants by VASP's r²SCAN: in a polycrystal 5.84 km/s lengthwise and 2.93 in shear, from a bulk modulus of 90.6 GPa, a shear modulus of 34.3 GPa and a density of 4.00 g/cm³. Its acoustic impedance is 23.3 MRayl.", "The three waves' speeds in km/s are 5.77, 3.23 and 2.32 along a; 6.57, 3.23 and 3.23 along c. Over all directions they range from 1.93 to 6.57.", "Debye temperature: 425 K, from a mean speed of 3.26 km/s, which is over the single crystal's directions and weights the slowest waves most.", "Cahill's model gives 1.07 W/(m K) at 300 K for the conductivity that its lattice would have as a glass, which is roughly the least that it could have.", "Slack's formula gives 2.4 W/(m K) at 300 K, for 12 atoms in the primitive cell and a Grüneisen parameter of 1.99, which is only guessed from Poisson's ratio, 0.33. No scattering of phonons was calculated."]}, "run_times": {"this_calculation": ["The learned potential PET-OMat, finite-difference Hessian to precondition DFT's relaxation, 5 runs (12 atoms): 10 to 13 s each on 4 vCPUs (AMD EPYC), summing to 58 s.", "VASP, r²SCAN relaxation in a fixed cell for the elastic constants, 5 runs (12 atoms, 128 k-points): from 58 s (1 step) to 12 min (4 steps) on 16 vCPUs, summing to 30 min.", "Together these used 8.1 vCPU-hours."]}}